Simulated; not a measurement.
{"formula": "Na14Cd2O9", "space_group": "P-3", "property": "point defect", "of": {"defect": "N on O's site", "site": ["O", "6g", 0.0388, 0.6947, 0.6598]}, "method": {"name": "r²SCAN supercell at one k-point, searched from several starting structures in PBEsol, corrected for its size, and set against HSE06's band edges", "program": "VASP 6.6.1, with our DFT code for the band edges and the permittivity, and pydefect 0.10.1 for the correction", "known_error": "Twenty-four acceptors' levels were 0.26 eV from measured ones on average, and mostly too deep; formation energies were 0.5 eV off for Schottky and Frenkel pairs, nearly all in halides, and a like calculation of neutral oxygen vacancies was 0.8 eV off."}, "notes": ["N₂ and O₂ are taken as no richer than at 1000 K and 1 bar, and all else is at 0 K.", "Each charge's spin was chosen at a k-point that splits degenerate levels, and in PBEsol unless another came close there, so a higher one may be the true one. Only the nearest neighbours are listed, so longer bonds may be left out. HSE06 often makes so wide a gap too narrow, by a few tenths of an eV or, in the widest, by over 2 eV, so levels may lie further from one edge or both than is given, and one just inside the true gap may be missed. The edges' error also passes into the formation energies of charged states, and of those with a shallow or localised carrier.", "The remaining notes are on the crystal's structure and ground state.", "The gap of an oxide of Zn, Cd, In or tetravalent Sn in r²SCAN is often half the real one."], "structure": {"cell": {"a": 6.728, "c": 9.374}, "sites": [["Na", "2c", 0, 0, 0.2539], ["Na", "6g", 0.0411, 0.3583, 0.0922], ["Na", "6g", 0.0609, 0.6867, 0.4094], ["Cd", "2d", "1/3", "2/3", 0.7403], ["O", "1a", 0, 0, 0], ["O", "2d", "1/3", "2/3", 0.9753], ["O", "6g", 0.0388, 0.6947, 0.6598]], "relaxed_in": "r²SCAN", "starting_structure": "a calculated one from the Materials Project"}, "values": {"host_band_gap_eV": 2.89, "stable_charges": [1, 0, -1], "transition_levels": [{"charges": "+1/0", "above_valence_band_eV": 0.83, "below_conduction_band_eV": 2.05}, {"charges": "0/-1", "above_valence_band_eV": 2.56, "below_conduction_band_eV": 0.33}], "formation_energy_with_fermi_level_at_valence_band_top_eV": {"+1": 2.25, "0": 3.08, "-1": 5.64}, "formation_energy_with_fermi_level_in_mid_gap_eV": 3.08, "growth_for_these_energies": {"favours_the_defect": "most", "chemical_potentials_from_elements_at_0_K_eV": {"N": -1.03, "O": -2.86}, "in_equilibrium_with": ["elemental Cd", "N₂ gas at 1000 K and 1 bar", "solid Na₂O from the Materials Project", "solid Na₆CdO₄ from Alexandria"]}, "unpaired_electrons": {"+1": 2, "0": 1, "-1": 0}, "capture_of_a_carrier": {"charge_before": -1, "captures": "hole", "zero_phonon_line_eV": 2.56, "relaxation_energy_eV": 0.65, "mean_phonon_energy_meV": 44, "huang_rhys_factor": 14.7, "classical_barrier_to_nonradiative_capture_eV": 1.42, "emission_peak_if_radiative_eV": 1.91, "emission_width_at_300_K_eV": 0.48}}, "ground_state": {"method": "r²SCAN", "program": "our DFT code", "energy_above_hull_meV_per_atom": 2, "magnetic_order": "none"}, "notes_on_the_results": {"notes": ["Charges from +1 to −1 were calculated, in a supercell of 75 atoms whose images lie 11.5 Å apart. There, at one mean-value k-point, away from Γ, VASP relaxed eleven defect structures with PBEsol, and then, with r²SCAN, the best at each charge that the defect held. A relaxation stops, often at its first step in the second functional, once it is predicted to gain under 4 meV more in the first or 8 meV in the second, and that gain is counted. One that runs out of steps may have up to 50 meV left. The size correction (after Kumagai and Oba) uses a static permittivity of 6.6 to 7.7 by axis. Of three sites it is on the one that is lowest at a charge of −1, by 0.02 and 0.45 eV in PBEsol. Its other charges were started only there, and on another site its levels may differ.", "Aligned by the mean electrostatic potential, HSE06's valence-band top lies 0.69 eV below r²SCAN's, and its conduction-band bottom 0.19 eV above r²SCAN's, whose gap is 2.00 eV with the supercell's settings. Unless it is said below, a deep level stays put while those edges move, so its depth changes by that edge's shift.", "At a charge of −1, it has 1 Cd at 2.14 Å and 6 Na at 2.26 to 2.47 Å, where O had 1 Cd at 2.22 Å and 6 Na at 2.27 to 2.45 Å. At a charge of 0, with one unpaired electron and 89% of the atoms' spin on one N, it has 1 Cd at 2.22 Å and 6 Na at 2.33 to 2.56 Å, where O had 1 Cd at 2.22 Å and 6 Na at 2.27 to 2.45 Å. At a charge of +1, with two unpaired electrons and 75% of the atoms' spin on one N, it has 1 Cd at 2.26 Å and 6 Na at 2.40 to 2.64 Å, where O had 1 Cd at 2.22 Å and 6 Na at 2.27 to 2.45 Å.", "These energies put the crystal 2 meV per atom above its competing phases of other formulas, which is within the functional's error, so it is taken as level with them, which narrows the chemical potentials' range or fixes them.", "At a charge of −1 the defect can capture a hole from the valence-band top, which frees 2.56 eV. The atoms then move, by 1.9 amu^½ Å in mass-weighted distance, and give 0.65 eV to phonons, so the emission peaks at 1.91 eV. Of that relaxation, 0.34 eV is the correction for the cell's size, mostly for the ions' polarisation beyond it. The motion and its forces are only those within the cell. By the forces that set off that motion, the phonons' mean energy is 44 meV, and so the Huang–Rhys factor is 15. That makes the band 0.40 eV wide at half its height in the cold, and 0.48 eV at 300 K. The two states' parabolas cross 1.4 eV up, which is the classical barrier to capture without light. Any error in HSE06's gap passes into these energies. Stiff modes rule the phonons' mean energy, so the Huang–Rhys factor is a lower bound. The hole is taken from its band's edge, though by this method it first traps itself in this crystal, by 0.66 eV, which would lower the zero-phonon line by as much. In our tests in GaN, this method's emission peaks were 0.15 to 0.9 eV too low."]}, "run_times": {"this_property": ["Our DFT code, r²SCAN single point (25 atoms, 24 k-points): 13 s on 4 vCPUs (AMD EPYC).", "Our DFT code, HSE06 single point (25 atoms, 24 k-points): 55 s on 16 vCPUs (AMD EPYC).", "Our DFT code, r²SCAN single point with band energies (25 atoms, 48 k-points, bands at 4 k-points): 16 s on 4 vCPUs (AMD EPYC).", "Our DFT code, r²SCAN DFPT Γ-point phonons, permittivity and Born charges with their ground state (25 atoms, 48 k-points, further k-points of its own for the field's response): 73 s on 16 vCPUs (AMD EPYC).", "pydefect, finite-size charge corrections, 12 runs: 2 to 3 s each on 4 vCPUs (AMD EPYC), summing to 31 s.", "Its runs, timed or not, include those on the perfect crystal, and any on an element, but not those behind its hull of competing phases."]}}